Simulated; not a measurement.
{"formula": "La2ScAgO", "space_group": "P4/mmm", "property": "magnetic ground state among collinear orders", "method": {"name": "r²SCAN", "program": "dft", "known_error": "On metals with no moment on V to Ni or in an f shell in our tests, it told rightly whether a magnet has a net moment or is an antiferromagnet in 4 of 7, gave moments to 7 of 18 that have no magnetic order, and made weak magnets' moments several times too large. Its competing phases and elements may have used any of our builds. Put on one zero, their energies agreed within 0.13 meV per atom in nine of ten, but about one magnetic run in fifty ended in another state."}, "notes": ["The moments are spins alone, and a site's is that within a sphere whose radius is about 0.4 of its atom's shortest bond.", "The polarisation is averaged over about 0.1 eV."], "caution": "Some of these results are doubtful; see the notes after them.", "structure": {"cell": {"a": 5.278, "c": 4.173}, "sites": [["La", "2e", 0, 0.5, 0.5], ["Sc", "1a", 0, 0, 0], ["Ag", "1c", 0.5, 0.5, 0], ["O", "1b", 0, 0, 0.5]], "relaxed_in": "r²SCAN", "starting_structure": "a calculated one from the Alexandria database"}, "values": {"magnetic_order": "ferromagnetic", "kind_of_order_is_decided_in_this_method": false, "net_moment_μB_per_formula_unit": 0.77, "magnetisation_T": 0.077, "site_moments_μB": {"La": 0.06, "Sc": 0.16}, "spin_polarisation_at_fermi_level_percent": 23, "list_of_orders": [{"order": "parallel spins (0.1 μB on Sc)", "energy_meV_per_magnetic_atom": -0.4}, {"order": "parallel spins", "energy_meV_per_magnetic_atom": 0}, {"order": "no moments", "energy_meV_per_magnetic_atom": 2.4}]}, "ground_state": {"method": "r²SCAN", "program": "dft", "energy_above_hull_meV_per_atom": 91}, "notes_on_the_results": {"notes": ["By their coarse meshes of k-points, the list's energies can be several meV off.", "The magnetic order is undecided, since the lowest states are too close to rank with confidence. One of them has no moments, and the values are for another. The pairs that O bridges at over 140° are Sc–O–Sc at 4.17 Å (180°). DFT often gives a metal weak moments that the real one lacks, so this one's may not be real.", "This is the lowest state found from seven collinear starts. The list's distances and energies, per Sc, are from rougher runs with fewer k-points, on the structure relaxed from parallel spins. With the two compared states relaxed and with the full k-points, the best other state lies within 0.1 meV per Sc of it. Most of the moment lies outside the spheres of the atoms that count as magnetic, so these energies aren't couplings between those atoms' spins."]}}